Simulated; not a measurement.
{"formula": "Ba4BiSbO", "space_group": "I4mm", "property": "piezoelectric response", "method": {"name": "r²SCAN+rVV10, from the Berry phases and stresses of strained cells, the Born charges and the vibrations at Γ, at 0 K, with the response to a field in r²SCAN", "program": "dft", "known_error": "In our tests of r²SCAN on three crystals like wurtzite, d₃₃ was 2 to 20% from the measured one, and a soft crystal's coefficients, or those whose electrons' and atoms' parts largely cancel, can be much further off."}, "notes": ["The coefficients are the independent ones of one domain, in Voigt's notation, with x along a and y in the plane of a and b. e is for a held strain, and d for a free crystal. Both change sign in the inverted crystal.", "The remaining notes are on the crystal's structure and ground state.", "The ground state's two gaps alone don't show whether spin–orbit coupling has inverted the bands.", "Without spin–orbit coupling, the gap in r²SCAN+rVV10 of a compound of Pb, Bi or Po can be far wider than the real one, as it is in PbTe and Bi₂Te₃.", "With spin–orbit coupling a gap in r²SCAN+rVV10 is usually too narrow, unless the bands are inverted, so it needn't be nearer the real one than the gap without."], "caution": "Some of these results are doubtful; see the notes after them.", "values": {"largest_longitudinal_e_C_per_m2": 0.6, "largest_longitudinal_d_pC_per_N": 13.4, "largest_shear_d_pC_per_N": 11.8, "size_of_hydrostatic_d_pC_per_N": 6.8, "largest_longitudinal_g_mV_m_per_N": 83.3, "largest_thickness_coupling_k2_percent": 4.1, "largest_shear_thickness_coupling_k2_percent": 1.6, "largest_clamped_film_e31f_C_per_m2": 0.25, "largest_harvesting_figure_GPa": 0.38, "e_C_per_m2": {"e15": 0.13, "e31": -0.02, "e33": 0.6}, "d_pC_per_N": {"d15": 7.3, "d31": -3.3, "d33": 13.4}, "elastic_constants_GPa": {"C11": 67.9, "C12": 22.9, "C13": 20.7, "C33": 54.9, "C44": 17.6, "C66": 26.7}}, "structure": {"cell": {"a": 5.237, "c": 18.7}, "sites": [["Ba", "2a", 0, 0, 0], ["Ba", "2a", 0, 0, 0.3462], ["Ba", "4b", 0, 0.5, 0.1625], ["Bi", "2a", 0, 0, 0.8028], ["Sb", "2a", 0, 0, 0.5291], ["O", "2a", 0, 0, 0.1426]], "relaxed_in": "r²SCAN+rVV10", "starting_structure": "a calculated one from the Open Quantum Materials Database"}, "ground_state": {"method": "r²SCAN+rVV10", "program": "dft", "energy_above_hull_meV_per_atom": 0, "magnetic_order": "none"}, "notes_on_the_results": {"notes": ["The longitudinal e is largest in size along c, at +0.60 C/m². Of that, −0.17 comes from the electrons with the atoms held, and +0.77 from the atoms' shifts, to which the vibration at 74 cm⁻¹ (61% Ba and 30% Bi, by kinetic energy) gives +0.45.", "A plate's most nearly longitudinal thickness vibration has a coupling k² of up to 4.1%, with the plate's normal along c. Along it, the static permittivity with the cell held is 17.2, and the stiffness against stretching is 55 GPa. A shear thickness vibration's k² is up to 1.6%, with the normal along (x, y, z) = (0.46, 0.46, 0.76). Its motion is along (x, y, z) = (−0.50, −0.50, 0.71), with an e of 0.25 C/m² in size and a stiffness at zero field of 20.9 GPa. The static permittivity along that normal is 20.0.", "In a film that its substrate holds in the plane, the transverse coefficient e₃₁,f, which is the charge on its faces for a stretch in the plane, is up to 0.25 C/m² in size, with the film's normal along c. With that normal, e₃₁,f is −0.25 C/m² for any stretch in the plane. Of the −0.25, +0.15 comes from the electrons with the atoms held, and −0.40 from the atoms' shifts. The harvesting figure e₃₁,f²/ε is up to 0.38 GPa, with the normal along c, where the film's relative permittivity is 17.9.", "In size, the largest longitudinal d is 13.4 pC/N, along c. The largest voltage coefficient g of a plate with electrodes on its faces, which is d over the free crystal's permittivity, both along its normal, is 83.3 mV m/N, along c. The largest shear coefficient of any cut is 11.8 pC/N in size, with the field along any direction 43° from c, and the shear in a plane that contains the field. The hydrostatic coefficient, which is the polarisation that an equal pressure on all sides gives, is 6.8 pC/N in size. For a field along the polar axis, in whichever sense gives the larger result, the least of the three principal strain coefficients is −3.3 pC/N.", "Spin–orbit coupling may invert the bands, and these values, which leave it out, could then be far off.", "The remaining notes are on the crystal's structure and ground state.", "The crystal's relaxation moved far from the starting structure."]}, "run_times": {"this_property": ["r²SCAN+rVV10 finite-difference Γ-point phonons with their ground state (7 atoms, 100 k-points): 34 s on 16 vCPUs (AMD EPYC).", "r²SCAN DFPT permittivity and Born charges with their ground state (7 atoms, 100 k-points, 600-point k-mesh for the density and further k-points of its own for the field's response): 29 s on 16 vCPUs (AMD EPYC).", "r²SCAN+rVV10 single point with Berry-phase polarisation, 5 runs (7 atoms, 9×9×9 k-mesh): 11 to 24 s each on 16 vCPUs, summing to 94 s.", "Together these used 42 vCPU-minutes."]}}